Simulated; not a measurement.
{"formula": "La2Co3", "space_group": "Fdd2", "property": "magnetocrystalline anisotropy and orbital moments", "method": {"name": "r²SCAN with spin–orbit coupling, in the projected form, by second variation, summed by tetrahedra, without the spins' canting", "program": "dft", "known_error": "On 20 ferromagnetic metals in our tests, given their measured structures and orders, it had the measured easy direction for 16 and the anisotropy constant within a factor of two for 10, but another order can reverse its sign. r²SCAN has no unique form for spins that can tilt. On 60 random magnets with small cells, in the DFT code but with smearing, older PAW data and coarser k-meshes, the spin–orbit part in its multicollinear form, which we trust less, differed from the projected form's by a median of 21%, and had the other sign for 6."}, "notes": ["The anisotropy field is 2K/M, the magnetic hardness is √(K/μ₀M²), and the bound on the energy product is for a coercivity as large as that field.", "The anisotropy is for 0 K, and includes the dipolar energy. We haven't tested the orbital moments against measurements.", "An element's sites are numbered as they come in the structure.", "The remaining notes are on the crystal's structure and ground state.", "r²SCAN puts the magnetic metals Cr, Fe and Co too low in energy beside many of their compounds, so one that has been made can seem unstable, most of all where that element is among its competing phases.", "r²SCAN can give a metal moments that are too large, or that the real one lacks, and can choose the wrong order."], "caution": "The crystal's structure or ground state is in some doubt; see the notes after the results.", "structure": {"cell": {"a": 10.235, "b": 14.105, "c": 5.594}, "sites": [["La", "16b", 0.0842, 0.2065, 0], ["Co", "8a", 0, 0, 0.274], ["Co", "16b", 0.0967, 0.1287, 0.4664]], "relaxed_in": "r²SCAN", "starting_structure": "a calculated one from the Alexandria database"}, "values": {"anisotropy_constant_MJ_per_m3": 0.17, "anisotropy_energy_meV_per_magnetic_atom": 0.037, "easy_axis": "c", "hard_axis": "a", "direction_is_clear_of_the_k_point_error": true, "anisotropy_field_T": 1.2, "magnetic_hardness_parameter": 1.33, "bound_on_the_energy_product_kJ_per_m3": 25, "spin_magnetisation_T": 0.35, "orbital_moments_μB": {"spins along c": {"La": -0.014, "Co1": 0.069, "Co2": 0.069}, "spins along b": {"La": -0.02, "Co1": 0.074, "Co2": 0.062}}}, "ground_state": {"method": "r²SCAN", "program": "dft", "energy_above_hull_meV_per_atom": 112, "magnetic_order": "ferromagnetic"}, "notes_on_the_results": {"notes": ["Spin–orbit coupling is added to the collinear state by second variation. In r²SCAN the spin moments within atomic spheres are La −0.20, Co1 1.72, Co2 1.43 μB.", "The easiest direction is c. Spins along b cost 0.0367 meV per magnetic atom more, and along a, the hardest, 0.0639. The barrier between the first two is K = 0.175 MJ/m³, to within about 0.032 from the k-points and how they are summed.", "In meV per magnetic atom, the energy along b less that along c is made of +0.067 from spin–orbit coupling in second variation with smearing, −0.013 from removing the smearing and −0.017 from the dipolar fields between the atoms (without a sample's shape). Half the change in each element's spin–orbit energy is La −0.032, Co +0.101. That splits what two elements cause together equally between them, and would add up to the first part if second order were exact.", "Orbital moments are means over a site's atoms, projected on orthogonalised (Löwdin) atomic orbitals, in second variation, and positive where parallel to the atom's spin.", "The dipolar part is summed over the spin density of the run without spin–orbit coupling. It leaves out each atom's field on itself, taking an atom to be all the points that lie nearest to it. With touching spheres as the atoms, it would be −0.018 meV per magnetic atom, in place of −0.017.", "In its projected form, r²SCAN sees the spin density only along the direction that is being tested, so a tilt of the spins away from that direction has no exchange field. Symmetry lets the spins cant when they lie along some of these directions. The projected form leaves out the energy of that canting, which can exceed the whole anisotropy, and reverse its sign.", "The finest k-mesh has 2,744 points. The directions' energies are summed on it by tetrahedra, which have no smearing but converge more slowly with the k-mesh. The density, the spin and orbital moments and the elements' shares have a Gaussian smearing of 0.1 eV. The PAW data and the cutoff, of 561 eV, are the defaults of the DFT code.", "The remaining notes are on the crystal's structure and ground state.", "Another structure of this formula, a measured one (COD 1524411) in space group Cmce, lies 74 meV per atom below the crystal."]}, "run_times": {"this_property": ["r²SCAN single point (10 atoms, 7×7×7 k-mesh, spin-polarised): 2.1 min on 8 vCPUs (Intel Xeon).", "NumPy and SciPy, dipolar sum over the spin density: 9 s on 8 vCPUs (Intel Xeon).", "r²SCAN single point with force-theorem magnetic anisotropy, continued from the converged state (10 atoms, 7×7×7 k-mesh, 14×14×14 k-mesh for the non-self-consistent bands, spin-polarised): 20 min on 8 vCPUs (Intel Xeon).", "Together these used 2.9 vCPU-hours."]}}